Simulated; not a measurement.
{"formula": "FePd3", "space_group": "Pm-3m", "property": "relaxed structure and ground state", "method": {"name": "RPBE", "program": "dft", "in_general": "The crystal is relaxed with density functional theory in a plane-wave PAW code, using RPBE, a GGA functional, with spin. DFT starts from a learned potential's guess (PET-MAD or PET-OMat) where that lies near the starting structure, and from the starting structure too where the guess goes far. A few collinear magnetic orders are tried wherever a moment survives, and the relaxation keeps the starting symmetry unless such an order lowers it. All this is at 0 K, for perfectly ordered crystals, without zero-point energy, spin–orbit coupling, a Hubbard U or long-range dispersion forces."}, "structure": {"cell": {"a": 3.927}, "sites": [["Fe", "1a", 0, 0, 0], ["Pd", "3c", 0, 0.5, 0.5]], "relaxed_in": "RPBE", "starting_structure": "a calculated one from the Materials Project", "before_relaxation": {"space_group": "Pm-3m", "cell": {"a": 3.865}, "sites": [["Fe", "1a", 0, 0, 0], ["Pd", "3c", 0, 0.5, 0.5]]}}, "values": {"volume_Å3_per_atom": 15.14, "density_g_per_cm3": 10.29, "formation_energy_eV_per_atom": -0.122, "band_gap_eV": 0.0, "magnetic_order": "ferromagnetic", "net_spin_moment_μB_per_formula_unit": 4.34, "largest_atomic_spin_moment_μB": 3.41}, "notes_on_the_results": {"notes": ["Relaxed FePd₃: space group Pm-3m, 4 atoms in the primitive cell, 15.14 Å³ per atom, 10.29 g/cm³", "Neighbours: Fe has 12 Pd at 2.78 Å [cuboctahedron]. Pd has 4 Fe at 2.78 Å and 8 Pd at 2.78 Å [cuboctahedron]. The shortest Fe–Fe distance is 3.93 Å.", "Formation energy: −0.122 eV per atom, from ferromagnetic bcc Fe (space group Im-3m) and fcc Pd (space group Fm-3m, ferromagnetic in RPBE, unlike the real metal).", "Magnetism: ferromagnetic, with a net moment of 4.34 μB per formula unit (μ₀M = 0.835 T). The moments within atomic spheres, whose radii are about 0.4 of each atom's shortest bond and so grow with it, are Fe 3.41, Pd 0.35 μB.", "This is the lowest state found from seven collinear starts. On the structure relaxed from parallel spins, rougher runs with fewer k-points give the states these energies in meV per Fe, by the share of Fe–Fe pairs that are opposed: parallel, 0; 1/3 at 3.93 Å, +55; 1/6 at 3.93 Å, +64; 2/3 at 3.93 Å, +66; all at 3.93 Å, +142. With each relaxed and with the full k-points, the best other state lies 57 meV per Fe higher. The list leaves out the state without moments, which lies at +1615.", "Band gap (RPBE): none, so it is a metal. The density of states at the Fermi level, averaged over about 0.1 eV, is 0.63 per eV per atom. Its spin polarisation is 50%, in favour of the minority spin."]}, "run_times": {"this_calculation": ["RPBE single point, 11 runs: from 3 s (4 atoms, 256 k-points, spin-polarised) to 17 s (16 atoms, 256 k-points, spin-polarised, light settings) on 4 vCPUs (AMD EPYC), summing to 81 s.", "RPBE relaxation, 2 runs (4 atoms, spin-polarised, 5 steps): 6 s (686 k-points) and 15 s (3,456 k-points) on 4 vCPUs (AMD EPYC).", "RPBE relaxation (8 atoms, 810 k-points, spin-polarised, 5 steps): 10 s on 16 vCPUs (AMD EPYC).", "RPBE single point (4 atoms, 9×9×9 k-mesh, spin-polarised, light settings): 4 s on 4 vCPUs (AMD EPYC).", "RPBE single point with band energies (4 atoms, 3,456 k-points, bands at 140 k-points, spin-polarised): 9 s on 4 vCPUs (AMD EPYC).", "Together these used 10 vCPU-minutes."]}}